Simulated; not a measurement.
{"formula": "AlSb", "space_group": "P6_3mc", "property": "point defect", "of": {"defect": "C on Sb's site"}, "method": {"name": "r²SCAN+rVV10 supercell at one k-point, searched from several starting structures in PBEsol, corrected for its size, and set against HSE06's band edges", "program": "VASP 6.6.1, with our DFT code for the band edges and the permittivity, and pydefect 0.10.1 for the correction", "known_error": "Twenty-four acceptors' levels were 0.26 eV from measured ones on average, and mostly too deep; formation energies were 0.5 eV off for Schottky and Frenkel pairs, nearly all in halides, and a like calculation of neutral oxygen vacancies was 0.8 eV off."}, "notes": ["Charges from +1 to −1 were calculated, in a supercell of 48 atoms whose images lie 11.2 Å apart. There, at one mean-value k-point, away from Γ, VASP relaxed ten defect structures with PBEsol, and then, with r²SCAN+rVV10, the best at each charge that the defect held. A relaxation stops, often at its first step in the second functional, once it is predicted to gain under 4 meV more in the first or 8 meV in the second, and that gain is counted. One that runs out of steps may have up to 50 meV left. The size correction (after Kumagai and Oba) uses a static permittivity of 11.1 to 11.7 by axis.", "Only the nearest neighbours are listed, so longer bonds may be left out.", "The remaining notes are on the crystal's structure and ground state.", "The gap in r²SCAN+rVV10 is typically 20 to 30% too narrow, by our tests.", "With spin–orbit coupling a gap in r²SCAN+rVV10 is usually too narrow, so it needn't be nearer the real one than the gap without."], "caution": "Some of these results are doubtful; see the notes after them.", "structure": {"cell": {"a": 4.339, "c": 7.156}, "sites": [["Al", "2b", "1/3", "2/3", 0], ["Sb", "2b", "1/3", "2/3", 0.3736]], "relaxed_in": "r²SCAN+rVV10", "starting_structure": "a calculated one from the Materials Project"}, "values": {"host_band_gap_eV": 1.64, "stable_charges": [0, -1], "transition_levels": [{"charges": "0/-1", "above_valence_band_eV": 0.05, "below_conduction_band_eV": 1.59, "kind": "shallow acceptor"}], "formation_energy_with_fermi_level_at_valence_band_top_eV": {"0": 2.16, "-1": 2.21}, "formation_energy_with_fermi_level_in_mid_gap_eV": 1.39, "growth_for_these_energies": {"favours_the_defect": "most", "chemical_potentials_from_elements_at_0_K_eV": {"C": 0.0, "Sb": -0.07}, "in_equilibrium_with": ["elemental C", "solid Al₄C₃ from the Materials Project"]}}, "ground_state": {"method": "r²SCAN+rVV10", "program": "our DFT code", "energy_above_hull_meV_per_atom": 7, "magnetic_order": "none"}, "notes_on_the_results": {"notes": ["Aligned by the mean electrostatic potential, HSE06's valence-band top lies 0.20 eV below r²SCAN+rVV10's, and its conduction-band bottom 0.05 eV above r²SCAN+rVV10's, whose gap is 1.39 eV with the supercell's settings. These values leave out spin–orbit coupling, which narrows the ground state's gap by 0.22 eV. Unless it is said below, a deep level stays put while those edges move, so its depth changes by that edge's shift.", "The level (0/−1) is shallow: no deeper state of its hole was found by a search that began in PBEsol, and a hydrogen-like model with a calculated band mass of 0.5 free-electron masses binds it by roughly 0.054 eV.", "At a charge of −1, it has 4 Al at 2.04 Å, where Sb had 4 Al at 2.67 Å.", "With the Fermi level at the valence-band top, the formation energy is 4.39 eV at a charge of +1. By these runs that charge is never stable, and in a larger cell the defect may not keep it.", "The remaining notes are on the crystal's structure and ground state.", "The crystal lies 7 meV per atom above another structure of this formula, a measured one (COD 9008832) in space group F-43m."]}, "run_times": {"this_property": ["Our DFT code, r²SCAN single point, 2 runs (4 atoms): 5 s (108 k-points) and 6 s (486 k-points) on 4 vCPUs (AMD EPYC).", "Our DFT code, r²SCAN single point with band energies, 3 runs (4 atoms): from 5 s (108 k-points, bands at 23 k-points) to 9 s (196 k-points, bands at 4 k-points) on 4 vCPUs, summing to 22 s.", "Our DFT code, HSE06 single point with band energies (4 atoms, 144 k-points, bands at 1 k-point): 10 s on 16 vCPUs (AMD EPYC).", "Our DFT code, r²SCAN DFPT Γ-point phonons, permittivity and Born charges with their ground state (4 atoms, 245 k-points, 600-point k-mesh for the density and further k-points of its own for the field's response): 1.9 min on 4 vCPUs (Intel Xeon).", "pydefect, finite-size charge corrections, 9 runs: 1 to 4 s each on 4 vCPUs (AMD EPYC), summing to 20 s.", "Its runs, timed or not, include those on the perfect crystal, and any on an element, but not those behind its hull of competing phases."]}}